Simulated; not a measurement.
{"material": "amorphous SiO₂/largely crystalline HfO₂ with an oxide layer of 75% Ca and 25% Ra", "family": "dipole layers between amorphous silica and largely crystalline hafnia", "design": {"dopant": "Ca", "codopant": "Ra", "share": 25}, "added_cations_1e14_per_cm2": {"Ca": 5.44, "Ra": 1.81}, "method": "Learned potentials made this structure. NEP89 quenched the two films, and PET-MAD relaxed them, and then, with every mass set to 25 u, melted the middle of the stack at 5000 K, held it at 3200 K for 4.5 ps, cooled it to 1400 K in 9 ps and then to 100 K, and relaxed it. r²SCAN at 500 eV (PAW, Γ point, dipole correction) then relaxed it for up to 12 steps, towards 0.12 eV/Å. Atoms tagged 0 stayed where the potentials put them, and those tagged 2 moved as one body. The undoped stacks' and crystalline oxides' values were calculated beforehand in the DFT code, with the same PAW files. A threshold shift is the vacuum step of a blank, which is the same stack with a layer of HfO₂, less this stack's.", "check_against_measurements": "This method missed its check: for six elements, differences between mean shifts were 0.32 V off, where 0.25 was allowed and predicting no change gives 0.44. That supports a large change's direction, and not its size. The other quantities are unchecked. No measured shift was compared for Ca. No measured shift was compared for Ra.", "limits": "There is no silicon channel, gate metal or fixed charge, and the layer was put at the interface by hand. The potentials have no explicit long-range electrostatics. PET-MAD's energies favour large dipoles more than r²SCAN's do, so it probably exaggerates differences between layers. The slab's free faces can set its gap. The melt's height is fixed by an assumed volume for each oxide, which the added thickness mostly repeats.", "note": "This is one small glass. Its step scatters from glass to glass by 0.6 to 1.2 V, depending on the layer, so only the mean of many is a prediction. A state's shares are as the DFT code divides it among the atoms, and another division would give other shares.", "zero_of_the_shifts": "The blank only adds HfO₂ to HfO₂, which should shift nothing, yet its vacuum step lies 0.26 ± 0.05 V from that of the stack with no layer, for an unknown cause. So the zero of these shifts is unsure by about that much, and those from the blank were mostly more negative than the measured ones.", "threshold_shift_of_all_cells_V": {"mean": -1.107, "standard_error": 0.083, "cells": 127, "mean_from_the_stack_with_no_layer": -0.846}, "r2SCAN": {"vacuum_step_hafnia_less_silica_eV": -1.462, "slab_gap_eV": 2.664, "highest_filled_state_shares": {"Si": 0.0, "O": 0.85, "Hf": 0.0, "Ca": 0.02, "Ra": 0.12}, "lowest_empty_state_shares": {"Si": 0.0, "O": 0.4, "Hf": 0.6, "Ca": 0.0, "Ra": 0.0}, "threshold_shift_V": -0.232, "largest_force_left_eV_per_angstrom": 0.556, "dopants": {"Ca": {"effective_coordination_number": 4.3, "oxygen_bond_angstrom": 2.298, "share_of_its_oxygens_on_Si": 0.65, "share_of_its_oxygens_on_Hf": 0.39}, "Ra": {"effective_coordination_number": 4.94, "oxygen_bond_angstrom": 2.721, "share_of_its_oxygens_on_Si": 0.27, "share_of_its_oxygens_on_Hf": 0.73}}, "Si_O_Si_bridges": 42, "oxygens_on_one_Si": 12, "O_O_bonds": 0}, "structure_from_the_learned_potentials": {"cell_angstrom": [10.5, 10.5, 29.0], "elements": "Si O O O O O Si O O O O O Si Si O Si O O O Si O O O Si O Si Si Si O O Si Si O Si Si Si O O O Si Si O Si O O Si O O O O O Si O Si O O O O Si O Si O Si O O O O O O O O O O O O O O O Hf Hf O O O O O Hf Hf Hf Hf O O O O O O O Hf O Hf Hf O Hf O Hf Hf O O O O O Hf O O O O O O Hf O O O Hf O O Hf Hf O Hf O O Hf O Hf Hf O Hf O O O O O O Hf Hf O Ca Ca O O O O Ra O Ra Ca Ca O O Ca Ca", "tags": "1101111100111111100001001000011101100010000010000010101010100010111001111112221212212121112122112122222122211121121221121211111222122122111222111111111111111111", "positions_angstrom": [[1.317, 7.7, 10.608], [9.477, 4.732, 11.757], [5.498, 1.942, 7.767], [7.94, 9.536, 11.617], [7.778, 1.455, 13.697], [2.669, 6.732, 10.569], [3.555, 5.924, 9.502], [3.74, 4.453, 12.802], [8.62, 5.064, 6.667], [3.021, 6.167, 7.973], [5.441, 10.266, 11.314], [6.072, 4.861, 11.313], [6.611, 9.091, 10.898], [8.046, 2.471, 14.884], [5.087, 6.481, 9.472], [8.264, 5.531, 14.757], [6.442, 7.509, 11.444], [2.45, 4.68, 5.764], [6.457, 4.384, 7.996], [3.416, 8.642, 6.228], [3.221, 0.674, 7.407], [7.708, 5.88, 9.464], [1.993, 8.897, 7.024], [6.089, 3.212, 6.944], [1.26, 5.168, 13.095], [8.752, 9.887, 7.289], [2.376, 6.126, 6.458], [6.188, 8.374, 7.779], [5.011, 3.895, 5.941], [4.193, 1.352, 9.818], [2.233, 3.927, 13.105], [5.613, 1.354, 10.814], [9.232, 0.253, 5.99], [6.367, 6.227, 10.438], [10.334, 5.773, 12.538], [0.744, 7.982, 7.55], [3.233, 3.182, 7.76], [9.786, 8.64, 7.462], [0.778, 7.524, 9.086], [7.53, 5.58, 7.783], [8.826, 3.444, 6.568], [0.48, 1.343, 7.607], [0.002, 1.269, 6.047], [3.533, 9.895, 5.198], [3.772, 4.411, 10.164], [3.462, 3.5, 6.16], [7.404, 2.807, 6.097], [4.726, 8.61, 7.161], [8.807, 0.345, 8.608], [3.287, 2.171, 5.253], [8.839, 5.324, 16.271], [3.953, 1.818, 8.308], [1.627, 9.204, 10.942], [2.821, 0.724, 5.8], [4.967, 2.483, 11.829], [9.991, 2.781, 5.64], [2.958, 0.615, 13.624], [9.069, 2.975, 8.11], [4.641, 4.053, 11.518], [6.768, 6.92, 7.361], [9.789, 1.638, 8.667], [0.836, 6.633, 6.62], [1.755, 1.636, 13.694], [7.237, 9.408, 7.115], [7.059, 1.766, 10.422], [10.034, 1.96, 10.199], [9.593, 6.233, 13.956], [3.229, 7.18, 5.547], [1.272, 0.677, 5.286], [0.258, 7.089, 11.681], [8.062, 3.991, 14.246], [6.333, 8.84, 9.323], [1.033, 1.91, 19.961], [8.94, 5.375, 20.099], [8.948, 1.902, 20.084], [10.13, 5.374, 23.753], [2.073, 5.38, 23.792], [7.641, 3.632, 21.984], [2.425, 1.782, 18.408], [0.925, 0.124, 23.373], [9.292, 9.193, 15.416], [10.167, 3.624, 21.796], [2.074, 8.874, 23.793], [6.371, 6.274, 18.555], [4.874, 5.386, 23.734], [10.184, 0.271, 19.694], [3.505, 8.879, 22.258], [0.046, 3.65, 19.748], [2.291, 5.69, 18.311], [3.647, 8.874, 20.098], [4.876, 1.885, 23.736], [1.259, 7.533, 18.565], [10.167, 7.126, 21.796], [4.916, 7.131, 21.776], [1.449, 10.274, 18.923], [6.858, 3.626, 18.812], [8.758, 5.382, 22.28], [3.756, 7.242, 17.99], [8.757, 1.882, 22.28], [0.925, 7.127, 23.375], [7.643, 7.134, 21.985], [6.166, 0.134, 23.368], [4.874, 8.883, 23.732], [2.544, 8.982, 17.907], [0.926, 3.626, 23.375], [2.387, 0.126, 21.975], [4.914, 3.629, 21.78], [0.348, 0.909, 13.94], [9.372, 2.089, 15.801], [3.954, 5.3, 19.936], [6.167, 3.633, 23.368], [1.596, 3.694, 18.337], [6.17, 8.835, 19.609], [7.314, 5.384, 23.797], [3.95, 1.833, 20.126], [2.389, 3.629, 21.978], [10.13, 8.882, 23.752], [10.464, 0.207, 15.914], [6.49, 0.925, 18.67], [2.076, 1.875, 23.792], [3.882, 0.088, 17.948], [6.167, 7.134, 23.365], [9.116, 7.045, 18.066], [0.995, 5.477, 19.918], [4.985, 7.227, 19.623], [8.054, 5.291, 18.197], [1.515, 5.683, 16.558], [3.506, 1.878, 22.261], [7.317, 1.885, 23.802], [7.639, 0.135, 21.986], [4.986, 3.548, 19.486], [7.314, 8.885, 23.798], [3.505, 5.381, 22.26], [5.049, 10.485, 19.662], [2.386, 7.129, 21.973], [8.757, 8.884, 22.279], [9.337, 8.939, 20.144], [9.316, 0.387, 17.815], [4.024, 3.089, 17.888], [4.914, 0.132, 21.779], [10.134, 1.876, 23.749], [10.165, 0.122, 21.793], [10.182, 7.111, 19.715], [7.991, 2.031, 17.94], [6.08, 9.543, 15.151], [2.963, 0.187, 11.455], [0.053, 7.297, 16.049], [1.46, 1.488, 16.709], [9.381, 3.604, 18.109], [2.072, 3.082, 14.539], [6.997, 2.433, 16.176], [4.84, 1.064, 15.375], [7.124, 6.613, 14.71], [7.22, 8.744, 17.163], [8.331, 3.641, 10.393], [0.505, 3.672, 16.279], [1.818, 2.551, 12.257], [1.438, 9.227, 16.285], [9.128, 0.857, 12.003], [7.553, 8.645, 13.837]]}, "structure_after_r2SCAN": {"cell_angstrom": [10.5, 10.5, 29.0], "elements": "Si O O O O O Si O O O O O Si Si O Si O O O Si O O O Si O Si Si Si O O Si Si O Si Si Si O O O Si Si O Si O O Si O O O O O Si O Si O O O O Si O Si O Si O O O O O O O O O O O O O O O Hf Hf O O O O O Hf Hf Hf Hf O O O O O O O Hf O Hf Hf O Hf O Hf Hf O O O O O Hf O O O O O O Hf O O O Hf O O Hf Hf O Hf O O Hf O Hf Hf O Hf O O O O O O Hf Hf O Ca Ca O O O O Ra O Ra Ca Ca O O Ca Ca", "tags": "1101111100111111100001001000011101100010000010000010101010100010111001111112221212212121112122112122222122211121121221121211111222122122111222111111111111111111", "positions_angstrom": [[1.351, 7.845, 10.588], [9.807, 4.8, 11.633], [5.498, 1.942, 7.767], [8.28, 9.529, 11.3], [8.392, 1.555, 13.118], [2.94, 7.262, 10.463], [3.665, 6.135, 9.474], [3.929, 4.665, 12.75], [8.62, 5.064, 6.667], [3.021, 6.167, 7.973], [5.756, 10.36, 11.326], [6.191, 4.998, 11.254], [6.855, 9.223, 10.744], [8.558, 2.496, 14.402], [5.217, 6.602, 9.408], [8.267, 5.577, 14.368], [6.571, 7.671, 11.314], [2.45, 4.68, 5.764], [6.457, 4.384, 7.996], [3.416, 8.642, 6.228], [3.221, 0.674, 7.407], [7.808, 5.944, 9.414], [1.993, 8.897, 7.024], [6.089, 3.212, 6.944], [1.424, 5.049, 13.25], [8.752, 9.887, 7.289], [2.376, 6.126, 6.458], [6.188, 8.374, 7.779], [5.011, 3.895, 5.941], [4.186, 1.281, 9.821], [2.507, 3.928, 13.009], [5.629, 1.439, 10.715], [9.232, 0.253, 5.99], [6.515, 6.337, 10.381], [10.593, 5.737, 12.561], [0.744, 7.982, 7.55], [3.233, 3.182, 7.76], [9.786, 8.64, 7.462], [0.804, 7.529, 9.104], [7.53, 5.58, 7.783], [8.826, 3.444, 6.568], [0.48, 1.343, 7.607], [0.002, 1.269, 6.047], [3.533, 9.895, 5.198], [3.787, 4.656, 10.181], [3.462, 3.5, 6.16], [7.404, 2.807, 6.097], [4.726, 8.61, 7.161], [8.807, 0.345, 8.608], [3.287, 2.171, 5.253], [8.29, 5.474, 15.983], [3.953, 1.818, 8.308], [1.38, 9.394, 10.954], [2.821, 0.724, 5.8], [5.102, 2.655, 11.709], [9.991, 2.781, 5.64], [3.53, 0.577, 12.976], [9.069, 2.975, 8.11], [4.77, 4.215, 11.44], [6.768, 6.92, 7.361], [9.789, 1.638, 8.667], [0.836, 6.633, 6.62], [2.321, 1.558, 13.216], [7.237, 9.408, 7.115], [6.963, 1.876, 10.068], [10.116, 1.879, 10.198], [9.82, 6.168, 13.968], [3.229, 7.18, 5.547], [1.272, 0.677, 5.286], [0.624, 7.086, 11.806], [8.2, 4.016, 13.87], [6.265, 8.988, 9.266], [1.255, 2.064, 19.705], [9.184, 5.5, 19.853], [9.194, 2.058, 19.813], [10.397, 5.522, 23.489], [2.34, 5.528, 23.528], [7.908, 3.78, 21.72], [2.688, 1.916, 18.205], [1.192, 0.272, 23.108], [9.62, 9.388, 15.066], [10.434, 3.771, 21.531], [2.341, 9.021, 23.528], [6.612, 6.393, 18.453], [5.142, 5.534, 23.47], [10.45, 0.412, 19.407], [3.772, 9.026, 21.993], [0.274, 3.808, 19.449], [2.53, 5.865, 18.087], [3.883, 9.038, 19.85], [5.143, 2.033, 23.471], [1.521, 7.707, 18.368], [10.434, 7.274, 21.532], [5.183, 7.278, 21.511], [1.724, 10.413, 18.722], [7.078, 3.738, 18.513], [9.025, 5.529, 22.016], [3.999, 7.379, 17.743], [9.025, 2.029, 22.015], [1.192, 7.274, 23.11], [7.91, 7.281, 21.72], [6.433, 0.282, 23.103], [5.142, 9.031, 23.467], [2.818, 9.132, 17.667], [1.194, 3.773, 23.11], [2.654, 0.274, 21.71], [5.182, 3.777, 21.515], [1.016, 0.71, 13.609], [10.043, 2.335, 15.055], [4.159, 5.454, 19.71], [6.435, 3.78, 23.103], [1.878, 3.847, 18.111], [6.39, 8.988, 19.372], [7.582, 5.531, 23.533], [4.216, 2.0, 19.874], [2.657, 3.777, 21.713], [10.397, 9.03, 23.487], [10.841, 0.364, 15.544], [6.74, 1.051, 18.392], [2.344, 2.023, 23.528], [4.123, 0.251, 17.713], [6.435, 7.281, 23.1], [9.46, 7.05, 17.699], [1.223, 5.622, 19.675], [5.208, 7.389, 19.388], [8.232, 5.415, 17.92], [1.756, 5.845, 16.341], [3.774, 2.026, 21.996], [7.585, 2.033, 23.538], [7.906, 0.283, 21.721], [5.221, 3.729, 19.231], [7.582, 9.032, 23.534], [3.773, 5.528, 21.995], [5.294, 10.632, 19.4], [2.654, 7.276, 21.708], [9.024, 9.032, 22.014], [9.586, 9.077, 19.842], [9.649, 0.624, 17.5], [4.29, 3.253, 17.641], [5.181, 0.279, 21.514], [10.402, 2.023, 23.484], [10.433, 0.27, 21.529], [10.399, 7.232, 19.428], [8.233, 2.154, 17.742], [6.343, 9.642, 14.976], [3.508, -0.751, 11.276], [0.331, 7.479, 15.744], [1.759, 1.586, 16.521], [9.636, 3.761, 17.758], [2.621, 2.886, 14.289], [7.658, 2.242, 15.786], [5.162, 1.258, 15.182], [7.259, 6.628, 13.835], [7.609, 8.981, 16.998], [8.435, 3.331, 10.918], [1.025, 3.748, 15.941], [2.106, 2.688, 12.014], [1.732, 9.344, 16.039], [10.051, 0.312, 11.802], [7.708, 8.782, 13.607]]}, "run_times": ["melt and quench of 2 cells with the learned potential PET-MAD, 64 runs (160 atoms): 3,443 to 6,582 s each on 4 vCPUs (AMD EPYC, Intel Xeon).", "r²SCAN relaxation, 127 runs (160 atoms): 231 to 2,718 s each on 16 vCPUs (AMD EPYC, Intel Xeon).", "HSE06 single point, 4 runs (160 atoms): 812 to 946 s each on 16 vCPUs (Intel Xeon)."]}